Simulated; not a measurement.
{"formula": "SrVO3", "space_group": "Pm-3m", "property": "magnetocrystalline anisotropy and orbital moments", "method": {"name": "r²SCAN with spin–orbit coupling, by second variation with a local stand-in for r²SCAN's exchange–correlation kernel in the spins' response", "program": "dft", "known_error": "On 20 ferromagnetic metals in our tests, given their measured structures and orders, it had the measured easy direction for 15 and the anisotropy constant within a factor of two for 10, but another order can reverse its sign."}, "notes": ["These values belong to the calculated collinear order, which may well not be the real one, and another order would have others.", "The finest k-mesh has 686 points, with 44 empty bands and a smearing of 0.1 eV.", "By its cubic symmetry the crystal has no anisotropy of second order.", "The remaining notes are on the crystal's structure and ground state.", "A real form can lie above another if it is made at high pressure or temperature. DFT can also misrank two forms, as r²SCAN puts rutile above anatase, and hcp Co above bcc.", "r²SCAN+U can choose the wrong magnetic order, or give one to a crystal that really has none.", "A U can give moments to a compound with one d electron that really has none, as it does the metal SrVO₃, and VO₂, whose ions really pair."], "caution": "The crystal's structure or ground state is in some doubt; see the notes after the results.", "structure": {"cell": {"a": 3.844}, "sites": [["Sr", "1a", 0, 0, 0], ["V", "1b", 0.5, 0.5, 0.5], ["O", "3c", 0, 0.5, 0.5]], "relaxed_in": "r²SCAN+U (U = 1 eV on V)", "starting_structure": "a measured one from the Crystallography Open Database"}, "values": {"anisotropy_constant_MJ_per_m3": null}, "ground_state": {"method": "r²SCAN+U", "program": "dft", "energy_above_hull_meV_per_atom": 12, "magnetic_order": "ferromagnetic"}, "notes_on_the_results": {"notes": ["None of the figures below is given as a value, since it is an oxide or a halide that comes out as a metal, which is often false and then spoils the anisotropy.", "Spin–orbit coupling is added to the collinear state by second variation. In r²SCAN the spin moments within atomic spheres are V 0.82 μB. This calculation leaves out the U, so its moments and gap differ from the ground state's. The net spin moment gives μ₀M = 0.21 T.", "Orbital moments within atomic spheres, in second variation, with the spins along a, and positive where parallel to the atom's spin: V −0.022 μB.", "The remaining notes are on the crystal's structure and ground state.", "The crystal lies 12 meV per atom above another structure of this formula, one built by analogy with a form of CaVO₃, in space group Cmmm.", "The V ions lie on a symmetry axis and, by a rough count from the net moment, may have their d level partly filled, and no run started from a Jahn–Teller distortion that alternates from ion to ion. So r²SCAN+U could have missed a gap that needs such a distortion, or an order of the orbitals or charges.", "The crystal comes out as a metal with its U, which suits insulators: a U favours moments, and an order of charges or orbitals that would open a gap can be missed."]}, "run_times": {"this_property": ["r²SCAN single point with force-theorem magnetic anisotropy (5 atoms, 686 k-points, spin-polarised): 9 s on 4 vCPUs (AMD EPYC)."]}}